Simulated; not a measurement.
{"formula": "PtAs2", "space_group": "Pa-3", "property": "point defect", "of": {"defect": "As vacancy"}, "method": {"name": "HSE06 supercell at one k-point, with the atoms held where r²SCAN left them after a search in PBEsol, and corrected for its size", "program": "VASP 6.6.1, with our DFT code for the band gap and the permittivities, and pydefect 0.10.1 for the correction", "known_error": "This sort of defect wasn't checked systematically, but donors' levels deeper than 0.1 eV were 0.3 eV from measured ones on average, and anion vacancies' 0.5 eV."}, "caution": "The crystal's structure or ground state is in some doubt; see the notes after the results.", "values": {"host_band_gap_eV": 0.61, "stable_charges": [0, -1], "transition_levels": [{"charges": "0/-1", "above_valence_band_eV": 0.48, "below_conduction_band_eV": 0.13}]}, "structure": {"cell": {"a": 6.009}, "sites": [["Pt", "4a", 0, 0, 0], ["As", "8c", 0.384, 0.384, 0.384]], "relaxed_in": "r²SCAN", "starting_structure": "a measured one from the Crystallography Open Database"}, "ground_state": {"method": "r²SCAN", "program": "our DFT code", "energy_above_hull_meV_per_atom": 0, "magnetic_order": "none"}, "notes_on_the_results": {"notes": ["Charges from +3 to −1 were calculated, in a supercell of 48 atoms whose images lie 10.4 Å apart. There, at one mean-value k-point, away from Γ, VASP relaxed 16 defect structures with PBEsol, and then, with r²SCAN, the best at each charge that the defect held. A relaxation stops, often at its first step in the second functional, once it is predicted to gain under 4 meV more in the first or 8 meV in the second, and that gain is counted. One that runs out of steps may have up to 50 meV left. The size correction (after Kumagai and Oba) uses a static permittivity of 27.", "VASP then ran HSE06 on two of the defect's structures and on the perfect cell, with the atoms held. Those are the states that were stable in r²SCAN or might become so, and the hybrid hasn't tested any other charge. The valence-band top is the perfect cell's highest level, moved by r²SCAN's step from its k-point to the true top, and the gap of 0.6 eV is HSE06's by our DFT code. These values leave out spin–orbit coupling, which widens the ground state's gap by 0.02 eV.", "As the Fermi level rises through the gap, the defect's charge goes from 0 to −1. (0/−1) lies 0.48 eV above the valence-band top and 0.13 eV below the conduction-band bottom. No positive state was found to be stable in the gap.", "Counting from the valence-band top, the study from r²SCAN's energies, in the same gap, has (0/−1) at 0.46 eV.", "At a charge of 0, with one unpaired electron, its nearest As (at first 2.42 Å away) moves about 0.4 Å inwards, and its 3 nearest Pt (at first 2.51 Å away) move about 0.05 Å outwards. At a charge of −1, its nearest As (at first 2.42 Å away) moves about 0.35 Å inwards, and its 3 nearest Pt (at first 2.51 Å away) move about 0.05 Å outwards.", "The remaining notes are on the crystal's structure and ground state.", "In r²SCAN, a gap as narrow as this crystal's is often half the real one, or less."]}, "run_times": {"this_property": ["Our DFT code, r²SCAN single point (12 atoms, 54 k-points): 7 s on 4 vCPUs (AMD EPYC).", "Our DFT code, HSE06 single point with band energies (12 atoms, 5×5×5 k-mesh, bands at 3 k-points): 2.0 min on 16 vCPUs (AMD EPYC).", "Our DFT code, r²SCAN single point with band energies (12 atoms, 5×5×5 k-mesh, bands at 4 k-points): 7 s on 4 vCPUs (AMD EPYC).", "Our DFT code, r²SCAN DFPT Γ-point phonons, permittivity and Born charges with their ground state (12 atoms, 5×5×5 k-mesh, further k-points of its own for the field's response): 61 s on 16 vCPUs (Intel Xeon).", "pydefect, finite-size charge corrections, 18 runs: 2 to 3 s each on 4 vCPUs (AMD EPYC), summing to 40 s.", "Its runs, timed or not, include those on the perfect crystal, and the semilocal search for the defect's structures."]}}